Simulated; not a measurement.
{"series": "Core levels of the products of the adsorption of the hydrides of group 15 on Ru(0001), with a quarter layer of O in hcp hollows (2×2)", "what_changes": "the element", "about": "These values are gathered from the members' own records, and the series may have further members that aren't given here. A pair of members is compared in the methods that have both. The methods disagree on it if two put it in opposite orders, each by more than any stated margin, and it's otherwise too close to tell if one is within that margin. Signs are counted likewise. A percentage is null where the mean size is within the margin. Agreement between methods doesn't show that they're right.", "quantities": [{"quantity": "shift of the named atom's line from the free molecule's, in eV", "methods_and_checks": ["Plane-wave PAW DFT in VASP 6.6.1, as the difference of total energies with and without a core hole, corrected on a surface for the hole's periodic images. Each functional takes the same structure, which r²SCAN+rVV10 in our DFT code relaxed, mostly from a learned potential's proposal. Each element's binding energies are tied to one measured line, so the functionals' agreement on their size shows little, and it's their changes between members that test them. The runs have a frozen core, and on our test molecules r²SCAN's 2p shifts of Al, Si, P and S were on average 6 to 7% larger than all-electron PySCF's, by up to 0.6 eV, and some metals' were off by as large a share or more. A small shift whose initial- and final-state parts nearly cancel can be off by a larger one. A member with unlike atoms of an element gives the sort that its note names. Unless the quantity names an element, that atom can be of another element from one member to the next, as the one that binds comes first. Outside metals each face has its own zero, its vacuum level, so a change of binding energy between faces includes that of their potentials, and spectra wouldn't show it as it stands. Members can differ in their site and coverage, and their own records have the known errors."], "members": [{"member": "PH3", "note": "2p3/2 of P in PH2, bonded to 2 H, and to 3 Ru of the surface; counted from free PH3's P bonded to 3 H; its sort is unchecked against measurements", "r²SCAN": -2.33, "RPBE": -2.46, "PBEsol": -2.17}, {"member": "AsH3", "note": "3d5/2 of As, bonded to 3 Ru of the surface; counted from free AsH3's As bonded to 3 H; its sort is unchecked against measurements", "r²SCAN": -3.45, "RPBE": -3.45, "PBEsol": -3.11}], "agreement": {"margin": 0.1, "all methods": {"on_each_member's_sign": {"agree": 2, "disagree": 0}, "on_each_pair's_order": {"agree": 1, "disagree": 0}}, "RPBE against r²SCAN": {"on_each_member's_sign": {"agree": 2, "disagree": 0}, "on_each_pair's_order": {"agree": 1, "disagree": 0}, "mean_difference": -0.065, "mean_absolute_difference_as_percent_of_the_mean_size": 2.2, "mean_absolute_difference_in_changes_between_members_as_percent_of_their_mean_size": 11.6}, "PBEsol against r²SCAN": {"on_each_member's_sign": {"agree": 2, "disagree": 0}, "on_each_pair's_order": {"agree": 1, "disagree": 0}, "mean_difference": 0.25, "mean_absolute_difference_as_percent_of_the_mean_size": 8.7, "mean_absolute_difference_in_changes_between_members_as_percent_of_their_mean_size": 16.1}}}, {"quantity": "shift from the substrate's own line, of a surface atom that the species has changed, in eV", "methods_and_checks": ["Plane-wave PAW DFT in VASP 6.6.1, as the difference of total energies with and without a core hole, corrected on a surface for the hole's periodic images. Each functional takes the same structure, which r²SCAN+rVV10 in our DFT code relaxed, mostly from a learned potential's proposal. Each element's binding energies are tied to one measured line, so the functionals' agreement on their size shows little, and it's their changes between members that test them. The runs have a frozen core, and on our test molecules r²SCAN's 2p shifts of Al, Si, P and S were on average 6 to 7% larger than all-electron PySCF's, by up to 0.6 eV, and some metals' were off by as large a share or more. A small shift whose initial- and final-state parts nearly cancel can be off by a larger one. A member with unlike atoms of an element gives the sort that its note names. Unless the quantity names an element, that atom can be of another element from one member to the next, as the one that binds comes first. Outside metals each face has its own zero, its vacuum level, so a change of binding energy between faces includes that of their potentials, and spectra wouldn't show it as it stands. Members can differ in their site and coverage, and their own records have the known errors."], "members": [{"member": "PH3", "note": "3d5/2 of surface Ru bonded to H and 9 Ru, and to P of the species; its sort is unchecked against measurements", "r²SCAN": -0.32, "RPBE": -0.3, "PBEsol": -0.32}, {"member": "AsH3", "note": "3d5/2 of surface Ru bonded to H and 9 Ru, and to As of the species; its sort is unchecked against measurements", "r²SCAN": -0.37, "RPBE": -0.36, "PBEsol": -0.37}], "agreement": {"margin": 0.1, "all methods": {"on_each_member's_sign": {"agree": 2, "disagree": 0}, "on_each_pair's_order": {"agree": 0, "disagree": 0, "too_close_to_tell": 1}}, "RPBE against r²SCAN": {"on_each_member's_sign": {"agree": 2, "disagree": 0}, "on_each_pair's_order": {"agree": 0, "disagree": 0, "too_close_to_tell": 1}, "mean_difference": 0.015, "mean_absolute_difference_as_percent_of_the_mean_size": 4.3, "mean_absolute_difference_in_changes_between_members_as_percent_of_their_mean_size": null}, "PBEsol against r²SCAN": {"on_each_member's_sign": {"agree": 2, "disagree": 0}, "on_each_pair's_order": {"agree": 0, "disagree": 0, "too_close_to_tell": 1}, "mean_difference": 0.0, "mean_absolute_difference_as_percent_of_the_mean_size": 0.0, "mean_absolute_difference_in_changes_between_members_as_percent_of_their_mean_size": null}}}]}